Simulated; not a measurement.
{"material": "amorphous Si₆₀H₄₀ at 2.170 g/cm³", "nominal_atomic_percent": {"H": 40.0, "Si": 60.0}, "how_its_cells_were_made": "Learned potentials (NEPs) cooled 6 melts of about 140 atoms (starting temperature 1800 to 2000 K) at 62 to 280 K/ps, at the stated density. Of several coolings of each, the amorphous one of lowest energy was annealed by the learned potential PET-MAD. The amorphous ones were 6 from NEP89. VASP, in r²SCAN+rVV10 without spin, then relaxed each glass's atoms at 0 K. Springs hindered gas molecules from forming while it was hot. The density is an input. So fast a quench leaves far more dangling bonds than a real film has, and the composition may really crystallise or unmix.", "cell": "Number 4 of 6. One cell's values scatter about the glass's.", "atoms_in_the_cell": {"H": 56, "Si": 84}, "structure": {"method": "A learned potential's quench, last relaxed in r²SCAN+rVV10 by our DFT code.", "cubic_cell_side_angstrom": 12.273, "positions_angstrom": {"H": [[3.61, 9.18, 5.64], [4.31, 7.66, 1.18], [4.73, 5.83, 2.52], [0.89, 4.64, 0.16], [5.18, 8.1, 3.61], [0.48, 11.61, 4.63], [12.24, 2.88, 1.48], [3.05, 6.85, 9.15], [4.33, 2.82, 1.38], [3.42, 7.18, 5.43], [6.47, 3.49, 5.23], [10.12, 6.36, 8.95], [4.73, 2.94, 5.79], [11.97, 4.66, 8.61], [6.93, 11.96, 1.37], [0.94, 6.32, 11.09], [0.53, 2.26, 5.73], [6.17, 4.06, 0.64], [2.24, 10.92, 4.8], [8.74, 1.65, 6.12], [5.86, 8.99, 5.73], [6.8, 11.55, 5.35], [3.36, 11.46, 2.92], [4.21, 8.66, 7.65], [8.46, 6.36, 7.38], [3.88, 1.97, 11.71], [11.92, 7.93, 9.02], [1.53, 0.22, 6.1], [2.42, 5.01, 11.31], [6.01, 1.47, 5.06], [11.85, 5.26, 1.13], [2.07, 3.27, 8.97], [4.4, 4.49, 0.24], [5.37, 11.14, 6.33], [7.74, 9.1, 6.28], [11.52, 6.4, 7.24], [7.36, 3.11, 6.75], [4.92, 10.5, 4.46], [3.95, 9.15, 2.37], [6.28, 7.17, 1.94], [2.37, 9.52, 8.58], [2.61, 5.8, 1.53], [8.16, 0.5, 3.79], [0.92, 4.23, 6.54], [3.14, 11.06, 6.98], [4.53, 6.88, 7.25], [0.53, 0.81, 0.7], [6.03, 1.85, 0.33], [10.78, 4.71, 10.62], [2.18, 2.75, 0.62], [8.08, 2.92, 4.17], [8.02, 1.02, 1.87], [6.65, 3.53, 2.91], [1.37, 5.19, 9.67], [6.73, 1.46, 2.75], [3.79, 0.04, 5.28]], "Si": [[11.42, 7.9, 4.6], [6.35, 8.35, 4.49], [4.79, 11.4, 3.3], [2.61, 0.41, 9.54], [10.06, 9.43, 10.64], [10.83, 0.11, 7.16], [5.93, 10.84, 1.4], [2.52, 8.87, 2.67], [5.23, 5.59, 7.43], [10.23, 4.59, 5.84], [5.96, 4.87, 5.31], [9.44, 1.39, 1.72], [11.77, 2.5, 10.64], [7.33, 5.95, 8.3], [8.63, 10.66, 11.97], [10.19, 8.83, 2.93], [1.83, 0.26, 1.21], [6.84, 8.12, 9.34], [2.7, 5.97, 4.97], [8.45, 3.42, 11.19], [7.98, 11.48, 4.47], [9.59, 6.82, 5.6], [3.56, 2.57, 6.61], [5.78, 2.61, 9.49], [1.15, 2.1, 9.06], [1.63, 6.9, 1.78], [3.84, 5.35, 11.44], [5.57, 11.45, 7.77], [3.34, 0.59, 11.72], [6.75, 7.57, 11.61], [8.7, 9.36, 8.81], [10.62, 1.4, 3.68], [5.58, 1.29, 3.65], [4.89, 11.17, 11.68], [0.28, 7.31, 7.82], [2.59, 0.91, 5.33], [2.15, 1.56, 3.15], [0.17, 2.68, 3.13], [9.46, 2.84, 9.18], [4.04, 2.82, 2.83], [1.44, 9.47, 11.35], [2.32, 9.45, 4.95], [0.56, 7.41, 12.02], [0.84, 3.17, 0.12], [9.2, 2.61, 5.08], [9.56, 0.55, 9.02], [9.31, 3.54, 1.02], [6.83, 1.75, 11.36], [7.48, 6.36, 2.27], [7.47, 5.49, 10.69], [2.36, 4.58, 6.79], [12.05, 10.48, 10.06], [12.18, 1.98, 7.06], [7.98, 9.52, 3.24], [6.97, 11.78, 10.81], [4.43, 1.19, 8.32], [9.18, 8.91, 6.63], [12.25, 10.69, 7.73], [9.88, 10.93, 5.62], [7.51, 3.48, 8.17], [10.65, 5.13, 1.98], [4.3, 4.97, 3.66], [1.98, 5.98, 8.58], [0.74, 6.43, 3.83], [1.33, 10.29, 1.28], [0.42, 8.96, 6.22], [11.4, 10.52, 1.93], [10.5, 7.5, 11.79], [7.46, 9.17, 0.96], [9.55, 7.09, 1.59], [4.91, 9.35, 8.76], [11.04, 3.82, 7.83], [7.18, 4.18, 1.7], [11.68, 4.62, 4.02], [10.3, 11.96, 0.5], [7.71, 11.47, 8.66], [9.85, 5.87, 10.32], [7.54, 6.4, 4.59], [2.2, 10.92, 8.12], [4.49, 7.49, 11.99], [11.41, 11.54, 4.02], [3.74, 9.33, 10.82], [11.19, 0.26, 10.73], [5.16, 4.78, 9.64]]}}, "density": {"method": "It's an input.", "g_per_cm3": 2.17}, "pressure": {"method": "The static pressure at that density, in r²SCAN+rVV10 by our DFT code.", "known_error": "It was within 1.5 GPa of VASP's in 19 films. It depends on the quench, and isn't a prediction of a deposited film's stress.", "gpa": 7.0}, "thermal_conductivity": {"method": "Calculated by the harmonic theory of Allen and Feldman, in r²SCAN+rVV10 without spin, by our plane-wave PAW DFT code. That relaxed the cell's atoms again at its volume, to 0.003 eV/Å, and found its force constants by perturbation theory, at 500 eV and the k-point (¼, ¼, ¼). They were interpolated to 4×4×4 wavevectors, with the long-ranged forces of the Born charges. A mode's diffusivity sums its couplings to the others by the heat flux, and we gave that sum's delta function a Gaussian's standard deviation of 1.1 meV, which is four spacings of the lower half of the modes. The modes have Bose–Einstein statistics, and the structure is frozen at every temperature. Anharmonicity, the long free paths of sound waves, any electrons' heat and a film's interfaces are left out.", "known_error": "It failed its check, and can read far too low. For 17 films of silicon nitride, silicon and carbon at room temperature, it gave a median 0.7 of the measured value, and 0.4 to 1.0 for eight in ten. It told them apart no better than one constant does. Hydrogenated silicon came out at a third of the measured value, and a bulk diamond-like carbon at under a tenth. Three carbon films read 0.8 to 1.5 at room temperature, and 0.4 to 0.9 at 100 K.", "cautions": ["Some of these results are doubtful; see the notes after them."], "at_300_k_w_per_m_k": 0.596, "along_x_y_and_z_at_300_k_w_per_m_k": [0.566, 0.634, 0.588], "by_temperature_w_per_m_k": {"100 K": 0.353, "150 K": 0.452, "200 K": 0.519, "250 K": 0.564, "300 K": 0.596, "400 K": 0.635, "500 K": 0.656, "600 K": 0.669}, "notes_on_the_results": {"cautions": ["In this cell, halving or doubling the Gaussian changes the value at 100 K by 11%."]}}, "dielectric_response": {"method": "Perturbation theory in r²SCAN+rVV10 by our DFT code, on a shifted 2×2×2 mesh, with the ions' part from the harmonic modes at Γ. One soft mode can dominate that part in a cell.", "known_error": "These weren't checked against measurements, and defect levels in a quenched cell's gap can inflate them. In 16 cells the electronic constant was a median 7% above that of a method in VASP, and the static one 11%.", "electronic_dielectric_constant": 11.3, "static_dielectric_constant": 13.1, "mean_born_charges_e": {"H": -0.61, "Si": 0.4}}, "run_times": ["r²SCAN+rVV10 relaxation, perturbation theory with a field and Allen–Feldman sums in our DFT code (140 atoms): 2,210 s on 16 vCPUs (AMD EPYC)."]}